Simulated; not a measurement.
{"formula": "Ce2VWN6", "space_group": "P2_1/c", "property": "electric field gradients and quadrupole couplings", "method": {"name": "r²SCAN", "program": "dft", "known_error": "In our tests on 74 crystals, 83 quadrupole couplings of various elements lay typically 10% from the measured ones, and within 25% four times in five, though small ones can be far off."}, "notes": ["The gradients are for atoms at rest. Vzz is the tensor's principal value of largest size. A coupling is the size of eQVzz/h, for the isotope's tabulated quadrupole moment Q (Stone, IAEA, INDC(NDS)-0833, 2021). A site's number counts its element's sites in the structure's order.", "Spin–orbit coupling is left out, which can move the gradients at and beside Ce and W. In our tests it moved some heavy elements' by next to nothing, and Bi's in Bi₂Se₃ by over half.", "We haven't compared a gradient at W with measurement, so the known error doesn't cover it.", "The remaining notes are on the crystal's structure and ground state.", "r²SCAN leaves the 4f electron of trivalent Ce at the Fermi level, which can make an insulator a metal. A partly filled 4f shell has several states in r²SCAN, and a calculation can end in one that is up to 0.1 eV per atom above the lowest."], "caution": "Some of these results are doubtful; see the notes after them.", "structure": {"cell": {"a": 5.451, "b": 5.52, "c": 9.468, "beta": 125.14}, "sites": [["Ce", "4e", 0.2526, 0.0445, 0.7494], ["V", "2a", 0, 0, 0], ["W", "2d", 0.5, 0, 0.5], ["N", "4e", 0.1727, 0.0166, 0.2473], ["N", "4e", 0.2375, 0.7029, 0.0385], ["N", "4e", 0.3354, 0.199, 0.0391]], "relaxed_in": "r²SCAN", "starting_structure": "a calculated one from the Alexandria database"}, "values": {"sites": {"Ce": {"Vzz_1e21_V_per_m2": null}, "V": {"Vzz_1e21_V_per_m2": -1.9, "asymmetry": 0.43, "Vzz_axis": "at 31° to its shortest bond (to N)", "isotope": "51V", "quadrupole_coupling_size_MHz": 2.38, "highest_NQR_line_MHz": 0.501}, "W": {"Vzz_1e21_V_per_m2": -6.88, "asymmetry": 0.63}, "N1": {"Vzz_1e21_V_per_m2": -1.53, "asymmetry": 0.72, "isotope": "14N", "quadrupole_coupling_size_MHz": 0.757, "highest_NQR_line_MHz": 0.704}, "N2": {"Vzz_1e21_V_per_m2": 1.78, "asymmetry": 0.86, "isotope": "14N", "quadrupole_coupling_size_MHz": 0.878, "highest_NQR_line_MHz": 0.848}, "N3": {"Vzz_1e21_V_per_m2": 1.71, "asymmetry": 0.68, "isotope": "14N", "quadrupole_coupling_size_MHz": 0.847, "highest_NQR_line_MHz": 0.779}}}, "ground_state": {"method": "r²SCAN", "program": "dft", "energy_above_hull_meV_per_atom": 26, "magnetic_order": "none"}, "notes_on_the_results": {"notes": ["In 10²¹ V/m², Vzz comes out as +10.9 (asymmetry 0.84) at Ce. That isn't given as a value, since the f shell may be partly filled, and this calculation can't be relied on for which of its orbitals are filled.", "By Löwdin's projections, V's d orbitals hold 3.41 electrons, and dxy + dx²−y² − (dxz + dyz)/2 − dz² is −0.09, with z along the axis of Vzz. These counts move charge from anions to cations, so they compare only between sites with like neighbours, and to about 0.03 electron. A positive imbalance makes Vzz more positive, but uneven p orbitals, which aren't counted, often outweigh it.", "At W, N1, N2 and N3, a coarser mesh of k-points may change the gradient by up to a quarter, or by 0.04 × 10²¹ V/m² where it is small.", "Where the asymmetry is near 1, Vzz's sign and axis say little."]}, "run_times": {"this_property": ["r²SCAN single point with electric field gradients, 2 runs (20 atoms): 20 s (392 k-points) and 38 s (768 k-points) on 16 vCPUs (AMD EPYC).", "r²SCAN single point (20 atoms, 392 k-points): 51 s on 16 vCPUs (Intel Xeon).", "Together these used 29 vCPU-minutes."]}}